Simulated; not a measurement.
{"formula": "C5H5AlBr3N", "space_group": "P2_1/c", "property": "electric field gradients and quadrupole couplings", "method": {"name": "r²SCAN+rVV10", "program": "dft", "known_error": "In our tests on 74 crystals, 83 quadrupole couplings of various elements lay typically 10% from the measured ones, and within 25% four times in five, though small ones can be far off."}, "notes": ["The gradients are for atoms at rest. Vzz is the tensor's principal value of largest size. A coupling is the size of eQVzz/h, for the isotope's tabulated quadrupole moment Q (Stone, IAEA, INDC(NDS)-0833, 2021). A site's number counts its element's sites in the structure's order.", "Our tests had no ²H, and no ¹⁴N in a molecule. Where water or a CH₃, NH₃ or NH₄ group turns, a measured coupling is an average, and can be far smaller.", "The remaining notes are on the crystal's structure and ground state.", "In a crystal of molecules, the gap in r²SCAN+rVV10 was typically 35 to 45% narrower than by G₀W₀ in our tests."], "caution": "Some of these results are doubtful; see the notes after them.", "structure": {"cell": {"a": 6.618, "b": 16.008, "c": 10.114, "beta": 116.87}, "sites": [["N", "4e", 0.2283, 0.1972, 0.2203], ["H", "4e", 0.1088, 0.7128, 0.4302], ["H", "4e", 0.1048, 0.5379, 0.7147], ["H", "4e", 0.2026, 0.5624, 0.4368], ["H", "4e", 0.4393, 0.6703, 0.1303], ["H", "4e", 0.4956, 0.0179, 0.3712], ["Al", "4e", 0.3054, 0.1864, 0.7182], ["C", "4e", 0.0182, 0.1675, 0.1359], ["C", "4e", 0.0314, 0.5836, 0.3678], ["C", "4e", 0.1399, 0.0283, 0.2167], ["C", "4e", 0.3565, 0.0589, 0.304], ["C", "4e", 0.3946, 0.1436, 0.304], ["Br", "4e", 0.029, 0.1248, 0.5126], ["Br", "4e", 0.3379, 0.1266, 0.9325], ["Br", "4e", 0.3494, 0.6865, 0.7841]], "relaxed_in": "r²SCAN+rVV10", "starting_structure": "a measured one from the Crystallography Open Database"}, "values": {"sites": {"N": {"Vzz_1e21_V_per_m2": -4.44, "asymmetry": 0.28, "isotope": "14N", "quadrupole_coupling_size_MHz": 2.2, "highest_NQR_line_MHz": 1.8}, "H1": {"Vzz_1e21_V_per_m2": 2.78, "asymmetry": 0.09, "isotope": "2H", "quadrupole_coupling_size_MHz": 0.192, "highest_NQR_line_MHz": 0.149}, "H2": {"Vzz_1e21_V_per_m2": 2.79, "asymmetry": 0.03, "isotope": "2H", "quadrupole_coupling_size_MHz": 0.193, "highest_NQR_line_MHz": 0.146}, "H3": {"Vzz_1e21_V_per_m2": 2.83, "asymmetry": 0.05, "isotope": "2H", "quadrupole_coupling_size_MHz": 0.195, "highest_NQR_line_MHz": 0.149}, "H4": {"Vzz_1e21_V_per_m2": 2.75, "asymmetry": 0.1, "isotope": "2H", "quadrupole_coupling_size_MHz": 0.19, "highest_NQR_line_MHz": 0.147}, "H5": {"Vzz_1e21_V_per_m2": 2.85, "asymmetry": 0.05, "isotope": "2H", "quadrupole_coupling_size_MHz": 0.197, "highest_NQR_line_MHz": 0.15}, "Al": {"Vzz_1e21_V_per_m2": -0.36, "asymmetry": 0.76, "isotope": "27Al", "quadrupole_coupling_size_MHz": 1.27, "highest_NQR_line_MHz": 0.349}, "C1": {"Vzz_1e21_V_per_m2": -3.31, "asymmetry": 0.94}, "C2": {"Vzz_1e21_V_per_m2": 3.22, "asymmetry": 0.12}, "C3": {"Vzz_1e21_V_per_m2": 4.55, "asymmetry": 0.08}, "C4": {"Vzz_1e21_V_per_m2": 3.05, "asymmetry": 0.08}, "C5": {"Vzz_1e21_V_per_m2": -3.21, "asymmetry": 0.93}, "Br1": {"Vzz_1e21_V_per_m2": 27.7, "asymmetry": 0.07, "Vzz_axis": "towards a neighbouring Al", "isotope": "79Br", "quadrupole_coupling_size_MHz": 207, "highest_NQR_line_MHz": 104}, "Br2": {"Vzz_1e21_V_per_m2": 27.1, "asymmetry": 0.03, "Vzz_axis": "towards a neighbouring Al", "isotope": "79Br", "quadrupole_coupling_size_MHz": 202, "highest_NQR_line_MHz": 101}, "Br3": {"Vzz_1e21_V_per_m2": 27.5, "asymmetry": 0.07, "Vzz_axis": "along a (towards a neighbouring Al)", "isotope": "79Br", "quadrupole_coupling_size_MHz": 205, "highest_NQR_line_MHz": 103}}}, "ground_state": {"method": "r²SCAN+rVV10", "program": "dft", "energy_above_hull_meV_per_atom": 148, "magnetic_order": "none"}, "notes_on_the_results": {"notes": ["By Löwdin's projections, Br1's p orbital along the axis of Vzz holds 1.64 electrons, and the two across it 1.90 each on average; Br2's p orbital along the axis of Vzz holds 1.65 electrons, and the two across it 1.90 each on average; Br3's p orbital along the axis of Vzz holds 1.64 electrons, and the two across it 1.91 each on average. These counts move charge from anions to cations, so they compare only between sites with like neighbours, and to about 0.03 electron. In our tests such counts followed large changes of a gradient, but not always those of about 10%.", "Where the asymmetry is near 1, Vzz's sign and axis say little."]}, "run_times": {"this_property": ["r²SCAN+rVV10 single point with electric field gradients (60 atoms, 40 k-points): 17 s on 16 vCPUs (AMD EPYC).", "r²SCAN+rVV10 single point (60 atoms, 40 k-points): 27 s on 16 vCPUs (AMD EPYC).", "Together these used 12 vCPU-minutes."]}}